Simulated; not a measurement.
{"molecule": "RhH3", "what": "How rhodium trihydride ionises, takes up an electron and breaks into ions, in the gas", "formula": "H3Rh", "about": "Each species is calculated as one molecule in vacuum, in its lowest form found. Molecules are chosen to fill series, and some have never been made.", "series": ["The ions of MH3, in the gas", "The ions of RhH2X, in the gas", "The ions of RhX3, in the gas", "The ions of RhHₙ, in the gas", "The ions of RhH₃₋ₙFₙ, in the gas", "The ions of RhH₃₋ₙClₙ, in the gas", "The ions of RhH₃₋ₙ(OAc)ₙ, in the gas", "Ions by the loss of H from MH3, in the gas", "Ions by the loss of H from RhH2X, in the gas", "Ions by the loss of X from RhH2X, in the gas", "Ions by the loss of X from RhX3, in the gas", "Ions by the loss of H from RhHₙ, in the gas", "Ions by the loss of H from RhH₃₋ₙFₙ, in the gas", "Ions by the loss of H from RhH₃₋ₙClₙ, in the gas"], "method": {"program": "PySCF 2.15.1, with density fitting. Our own code converges most of its orbitals, by direct minimisation, moves the atoms, and does some of its sums in a faster order.", "structures": "Relaxed in ωB97X-D3(BJ) and def2-TZVP (def2-SVP on C and H past 12 atoms), with core potentials beyond Kr, and with diffuse s and p functions for an anion. Differences of its forces gave the harmonic vibrations. Hirshfeld's charges and spins rest on spherical, spin-restricted Hartree–Fock atoms in their ground configurations, with fractional fillings.", "search": "A neutral's shapes, conformers and spins were searched with the learned potential OrbMol-v2, and then with DFT. Each ion was relaxed in its likely spins, first in def2-SVP, from the neutral's structure, from forms that the potential proposed and, with up to 8 atoms, from stretched and bent ones. It's the lowest form that any start reached, even if its bonds changed. Other isomers weren't searched for, and may lie lower.", "energies": "Differences of single points on those structures, with all electrons and scalar relativity (X2C), in x2c-TZVPPall with diffuse s, p and d functions (on H, x2c-TZVPall with a diffuse s). Each electronic state is the lowest found in ωB97X-D3(BJ), and the other methods start from it. Open shells are unrestricted, and so is a singlet where that was found to lower it. The main method is ωB97M-V, whose VV10 term is added after convergence, and B2GP-PLYP is a double hybrid. Each species has the spin that is lowest in ωB97M-V, unless all three other functionals put another lower. PBE0, and r²SCAN more so, tend to spread a hole or an extra electron too widely, which makes such ions too stable. An anion counts only if it holds its electron, in ωB97M-V and at its own structure, since the energy of one that doesn't depends on the basis.", "CCSD(T)": "On BHandHLYP's determinant of the same state, in x2c-QZVPPall with diffuse s to f functions (on H, x2c-TZVPPall with diffuse s and p). The empty orbitals are cut to the natural ones with fillings over about 10⁻⁴, and MP2 adds the rest. The valence is correlated, with the outer core of groups 1 to 12 and the filled d shell of groups 13 and 14. It isn't extrapolated to a complete basis.", "shared_terms": "Every method's value includes the same spin–orbit shift, from two-component X2C with Boettger's screening, in a split-valence basis, with 30% exact and 70% non-collinear Slater exchange, whose spin part is scaled where a transition metal's spin would otherwise change. In tests that scaling itself lowered a state by up to 0.14 eV (2% of an ionisation energy), and which states had it isn't recorded. The shift can also miss much of a degenerate level's lowering, which matters most in small radicals of heavy metals. Adiabatic values and thresholds are for 0 K, with the same unscaled zero-point energies. Vertical ones have none. An affinity is positive where the anion lies below the neutral."}, "checks_against_measurements": ["On 24 measured vertical ionisation energies of transition metals' compounds (d⁰ and d¹⁰ halides and oxides, metallocenes and two carbonyls), ωB97M-V is off by a mean of 0.22 eV (2.3%), which passes the limit of 5% that was set beforehand, as do its trends. It had no case like this one, so this counts as unchecked.", "On 23 measured adiabatic ionisation energies of transition metals' compounds (small oxides, carbonyls, Cp compounds and three monofluorides), ωB97M-V is off by a mean of 0.22 eV (2.9%), which passes the limit of 5% that was set beforehand, as do its trends. It had no case like this one, so this counts as unchecked.", "On 36 measured adiabatic electron affinities of transition metals' compounds (mostly oxides and carbonyls, with only two halides), ωB97M-V is off by a mean of 0.20 eV (9.8%), which passes the limit of 12% that was set beforehand, as do its trends. It had no case like this one, so this counts as unchecked.", "On 14 measured vertical detachment energies (two thirds of them of metal halides' closed-shell anions), ωB97M-V is off by a mean of 0.13 eV (2.7%), but that is too few to judge. It gave no value for 1 more. Its mean signed error is -2.0%, and its largest is 0.22 eV. Its differences between related molecules are 17% off, and 5 of the 5 that are clearly not zero have the right sign. The other methods' mean errors are PBE0-D3(BJ) 11.1% on 14, r²SCAN-D4 15.0% on 14, B2GP-PLYP-D3(BJ) 5.4% on 14, CCSD(T) 1.2% on 14.", "On 16 measured thresholds of dissociative ionisation (of halomethanes, three hydrides and three carbonyls), ωB97M-V is off by a mean of 0.25 eV (2.1%), which passes the limit of 3% that was set beforehand, as do its trends. It had no case like this one, so this counts as unchecked.", "Vertical affinities and the other thresholds have no check of their own."], "check_of_the_search": "120 of these molecules, of up to 25 atoms, were drawn at random and calculated again from other starts, with twice the search. Of 63 main-group ones, 59 kept their ionisation energies and adiabatic affinity within 0.05 eV (about 0.5% of an ionisation energy), and in 1 a value changed by over 0.2 eV or only one search found the ion. Of 57 with a transition metal, 54 kept their ionisation energies and adiabatic affinity within 0.05 eV (about 0.5% of an ionisation energy), and in none a value changed by over 0.2 eV or only one search found the ion.", "check_in_a_second_code": "Psi4 1.11 repeated ωB97M-V's single points for 56 small molecules drawn at random, from its own first guess and with no search for the electronic state. Of 99 adiabatic ionisation energies and affinities, 88 agree within 0.02 eV (about 0.2% of an ionisation energy, or 1% of an affinity), and 9 differ by over 0.1 eV. In 8 of those Psi4's total energies are the higher, as they would be if it stopped in a higher state. The median difference is 0.3 meV. ", "ionisation": {"vertical_ionisation_energy": {"eV": {"ωB97M-V": 9.34, "PBE0-D3(BJ)": 9.34, "r²SCAN-D4": 9.39, "B2GP-PLYP-D3(BJ)": 9.44, "CCSD(T)": 9.44}, "agreement": "They agree on its sign, and span 0.10 eV (1% of ωB97M-V's).", "of_which_eV": {"spin–orbit": -0.13}}, "adiabatic_ionisation_energy": {"the_ion_is": "rearranged", "eV": {"ωB97M-V": 8.38, "PBE0-D3(BJ)": 8.48, "r²SCAN-D4": 8.72, "B2GP-PLYP-D3(BJ)": 8.6, "CCSD(T)": 8.6}, "agreement": "They agree on its sign, and span 0.34 eV (4% of ωB97M-V's).", "of_which_eV": {"zero-point": 0.0, "spin–orbit": -0.02}}, "the_ion's_relaxation_from_the_neutral's_structure_in_ωB97M-V_eV": -1.08, "the_orbital_that_is_emptied_in_ωB97M-V": {"percent_on": {"Rh 4d": 100}, "rms_radius_Å": 1.0, "without_that_electron_it_is_a": "doublet"}, "notes": ["RhH3⁺ has 1 new H–H contact at a bonding distance (0.85 Å).", "A spectrum is unlikely to show the adiabatic value, since that form is so unlike the neutral, and a barrier may lie between them."]}, "attachment": {"vertical_electron_affinity": {"eV": {"ωB97M-V": 0.02, "PBE0-D3(BJ)": 0.17, "r²SCAN-D4": 0.2, "B2GP-PLYP-D3(BJ)": 0.1, "CCSD(T)": 0.18}, "agreement": "They leave its sign open, as one is within 0.05 eV of zero, and span 0.18 eV.", "of_which_eV": {"spin–orbit": 0.02}}, "adiabatic_electron_affinity": {"eV": {"ωB97M-V": 0.56, "PBE0-D3(BJ)": 0.5, "r²SCAN-D4": 0.45, "B2GP-PLYP-D3(BJ)": 0.32, "CCSD(T)": 0.4}, "agreement": "They agree on its sign, and span 0.24 eV (43% of ωB97M-V's).", "of_which_eV": {"zero-point": 0.15, "spin–orbit": 0.05}}, "anion's_vertical_detachment_energy": {"eV": {"ωB97M-V": 2.86, "PBE0-D3(BJ)": 2.74, "r²SCAN-D4": 2.71, "B2GP-PLYP-D3(BJ)": 2.83, "CCSD(T)": 2.8}, "agreement": "They agree on its sign, and span 0.15 eV (5% of ωB97M-V's).", "of_which_eV": {"spin–orbit": -0.02}}, "the_ion's_relaxation_from_the_neutral's_structure_in_ωB97M-V_eV": -0.36, "the_extra_electron's_orbital_in_the_relaxed_anion_in_ωB97M-V": {"percent_on": {"Rh 4d": 100}, "rms_radius_Å": 1.0, "without_that_electron_it_is_a": "triplet"}}, "breaking": {"a_threshold_is": "The least energy that an electron has to bring, for two parts at rest in their lowest forms. An ion can appear later than that, since no barrier or rate of breaking is calculated, and attachment happens only at the molecule's resonances, which aren't calculated either. A negative threshold means that the step gives out energy. To break a bond into neutrals or an ion pair, an electron usually has to excite the molecule first, which can take several eV more than the energy given. Only the breaks that are listed were calculated, and another, such as one within a ligand or the loss of H2 or HX, may need less.", "breaks": [{"parts": [{"species": "RhH2", "name": "rhodium dihydride", "spins": {"RhH2": "doublet"}, "notes": ["Its ions weren't calculated here."]}, {"species": "H", "name": "hydrogen atom", "spins": {"H": "doublet", "H⁺": "singlet", "H⁻": "singlet"}, "in_ωB97M-V_eV": {"adiabatic ionisation energy": 13.45, "adiabatic electron affinity": 0.76}}], "thresholds": [{"bond dissociation energy at 0 K": "RhH3 → RhH2 + H", "eV": {"ωB97M-V": 2.8, "PBE0-D3(BJ)": 2.74, "r²SCAN-D4": 2.92, "B2GP-PLYP-D3(BJ)": 2.87, "CCSD(T)": 2.95}, "agreement": "They agree on its sign, and span 0.21 eV (7% of ωB97M-V's).", "of_which_eV": {"zero-point": -0.25, "spin–orbit": -0.02}}, {"dissociative ionisation": "e⁻ + RhH3 → RhH2 + H⁺ + 2 e⁻", "eV": {"ωB97M-V": 16.25, "PBE0-D3(BJ)": 16.37, "r²SCAN-D4": 16.53, "B2GP-PLYP-D3(BJ)": 16.45, "CCSD(T)": 16.55}, "agreement": "They agree on its sign, and span 0.30 eV (2% of ωB97M-V's).", "of_which_eV": {"zero-point": -0.25, "spin–orbit": -0.02}, "dissociation_energy_of_RhH3⁺_into_these_in_ωB97M-V_eV": 7.87}, {"dissociative attachment": "e⁻ + RhH3 → RhH2 + H⁻", "eV": {"ωB97M-V": 2.04, "PBE0-D3(BJ)": 2.15, "r²SCAN-D4": 2.25, "B2GP-PLYP-D3(BJ)": 2.36, "CCSD(T)": 2.22}, "agreement": "They agree on its sign, and span 0.32 eV (16% of ωB97M-V's).", "of_which_eV": {"zero-point": -0.25, "spin–orbit": -0.02}, "dissociation_energy_of_RhH3⁻_into_these_in_ωB97M-V_eV": 2.59}]}], "notes": ["Some or all of the channels that give an ion of RhH2 are missing here, and they may need much less than those given."]}, "structures": [{"species": "RhH3", "spin": "singlet", "spins_relaxed": ["singlet", "triplet", "quintet"], "starts_relaxed": {"by the learned potential": 30, "by DFT": 16}, "in_ωB97X-D3(BJ)": {"parts": [{"part": "Rh", "count": 1, "Hirshfeld_charge_e": 0.22}, {"part": "H", "count": 3, "distances_Å": {"Rh–H": 1.506}, "Hirshfeld_charge_e": -0.07}], "angles_degrees": {"H–Rh–H": [83]}, "zero_point_energy_eV": 0.57, "harmonic_wavenumbers_cm⁻¹": "744 744 781 2283 2283 2367", "atoms_Å": "Rh 0.000 0.000 0.000; H 0.478 -0.993 -1.027; H 1.140 0.825 -0.538; H -0.734 0.585 -1.178"}}, {"species": "RhH3⁺", "spin": "doublet", "⟨S²⟩_in_ωB97M-V": 0.75, "starts_relaxed": {"by the learned potential": 26, "by DFT": 7}, "in_ωB97X-D3(BJ)": {"parts": [{"part": "Rh", "count": 1, "Hirshfeld_charge_e": 0.78, "Hirshfeld_spin": 0.99}, {"part": "H", "count": 1, "distances_Å": {"Rh–H": 1.683}, "Hirshfeld_charge_e": 0.09, "Hirshfeld_spin": 0.01}, {"part": "H", "count": 1, "distances_Å": {"Rh–H": 1.497}, "Hirshfeld_charge_e": 0.04, "Hirshfeld_spin": -0.02}, {"part": "H", "count": 1, "distances_Å": {"Rh–H": 1.694}, "Hirshfeld_charge_e": 0.09, "Hirshfeld_spin": 0.01}], "angles_degrees": {"H–Rh–H": [29, 66, 95]}, "zero_point_energy_eV": 0.571, "harmonic_wavenumbers_cm⁻¹": "200 788 1087 1756 2323 3050", "atoms_Å": "Rh 0.000 0.000 0.000; H 0.052 -0.603 -1.571; H 1.372 -0.032 -0.599; H -0.774 -0.639 -1.364"}}, {"species": "RhH3⁻", "spin": "doublet", "⟨S²⟩_in_ωB97M-V": 0.75, "spins_relaxed": ["doublet", "quartet"], "starts_relaxed": {"by the learned potential": 22, "by DFT": 9}, "in_ωB97X-D3(BJ)": {"parts": [{"part": "Rh", "count": 1, "Hirshfeld_charge_e": -0.23, "Hirshfeld_spin": 1.01}, {"part": "H", "count": 2, "distances_Å": {"Rh–H": 1.705}, "Hirshfeld_charge_e": -0.31, "Hirshfeld_spin": 0.0}, {"part": "H", "count": 1, "distances_Å": {"Rh–H": 1.528}, "Hirshfeld_charge_e": -0.15, "Hirshfeld_spin": -0.01}], "angles_degrees": {"H–Rh–H": [89, 90, 179]}, "zero_point_energy_eV": 0.425, "harmonic_wavenumbers_cm⁻¹": "296 666 687 1356 1704 2147", "atoms_Å": "Rh 0.000 0.000 0.000; H -0.629 -1.490 -0.539; H 0.619 1.502 0.531; H -1.070 0.724 -0.815"}}], "run_times": ["search over shapes, conformers and spins, with the learned potential OrbMol-v2, 2 runs (3 to 4 atoms): 13 s each on 4 vCPUs (AMD EPYC).", "ωB97X-D3(BJ) relaxations of a neutral species, with its vibrations, and its single points in four functionals and with spin–orbit coupling, and its ions at that structure, its Hartree–Fock orbitals and its dipole in small fields, in PySCF, 2 runs (1 to 4 atoms): 6 to 414 s each on 4 vCPUs (AMD EPYC, Intel Xeon).", "CCSD(T) in a quadruple-zeta basis, in PySCF, 7 runs (1 to 4 atoms): 4 to 83 s each on 4 vCPUs (AMD EPYC).", "search over the ions' shapes, conformers and spins, with the learned potential OrbMol-v2 (4 atoms): 35 s on 4 vCPUs (AMD EPYC).", "ωB97X-D3(BJ) relaxations of a cation, with its vibrations, and its single points in four functionals and with spin–orbit coupling, in PySCF, 2 runs (1 to 4 atoms): 4 to 162 s each on 4 vCPUs (AMD EPYC).", "ωB97X-D3(BJ) relaxations of an anion, with its vibrations, and its single points in four functionals and with spin–orbit coupling, in PySCF, 2 runs (1 to 4 atoms): 4 to 223 s each on 4 vCPUs (AMD EPYC).", "ωB97X-D3(BJ) relaxations of a neutral species, with its vibrations, and its single points in four functionals and with spin–orbit coupling, in PySCF (3 atoms): 86 s on 4 vCPUs (AMD EPYC).", "a repeat of a neutral's Hartree–Fock orbitals, in PySCF (4 atoms): 6 s on 16 vCPUs (AMD EPYC)."]}